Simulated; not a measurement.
{"formula": "Y2Zn6Ge3", "space_group": "P-62m", "property": "optical response and colour of a metal", "method": {"name": "r²SCAN", "program": "dft", "known_error": "In our tests on 21 metals, its reflectance near 633 nm missed the measured one by 4 percentage points in the median, but by 19 to 28 in copper, TiN and AuAl₂, and in an earlier test by 38 in VN."}, "notes": ["The spectrum is that of independent particles, without local fields or spin–orbit coupling. The free electrons' damping isn't calculated, but taken as 0.1 eV. The transitions between bands are smeared by 0.1 eV, and their lifetimes, which would smooth peaks and dips, are left out.", "A reflectance is a flat surface's at normal incidence, and the colour is that of its mirror reflection in daylight. They and ε are means over polarisations. The film is free-standing and has that mean ε, and the sunlight is AM1.5G. The sphere is far smaller than the wavelength, and a value for a range is a mean over photon energy.", "The lowest plasmon is taken as the first energy at which ε₁ rises through zero with an ε₂ under 2, or under 5 if that zero is sharp. The strongest peak of energy loss can lie far higher. Over 8 eV ε₁ often grazes zero, so the plasmon can be many eV wide, and another zero could have counted. Its energy hasn't been tested against measurement."], "values": {"unscreened_plasma_energy_of_free_electrons_eV": 2.23, "least_unscreened_plasma_energy_over_polarisations_eV": 2.04, "polarisation_of_plasmon_and_onset": "along c", "lowest_plasmon_eV": 14.79, "interband_onset_eV": null, "reflectance_percent": {"450 nm": 63, "550 nm": 60, "633 nm": 60, "650 nm": 59}, "permittivity_at_633_nm": {"ε1": 18, "ε2": 39}, "interband_ε2": {"0.5 eV": 6.0, "0.75 eV": 9.7, "1 eV": 23, "1.25 eV": 22, "1.5 eV": 25, "2 eV": 39, "3 eV": 23, "5 eV": 8.2}, "colour_CIELAB": {"L*": 82, "a*": -1, "b*": -2, "C*": 2}, "sunlight_absorbed_by_an_opaque_piece_percent": 43, "daylight_through_a_10_nm_film_percent": 10, "width_of_hyperbolic_range_eV": 0.0, "absorption_of_a_small_sphere_in_water_um2_per_um3": {"400 to 700 nm": 7.9, "700 to 1350 nm": 2.1}, "mean_interband_ε2_from_800_to_2500_nm": 18}, "structure": {"cell": {"a": 7.529, "c": 3.988}, "sites": [["Y", "2c", "1/3", "2/3", 0], ["Zn", "3f", 0.1901, 0, 0], ["Zn", "3g", 0.7142, 0, 0.5], ["Ge", "3g", 0.3869, 0, 0.5]], "relaxed_in": "r²SCAN", "starting_structure": "a calculated one from the Alexandria database"}, "ground_state": {"method": "r²SCAN", "program": "dft", "energy_above_hull_meV_per_atom": 12, "magnetic_order": "none"}, "notes_on_the_results": {"notes": ["The free electrons' plasma energy is 2.23 eV (2.0 across c and 2.6 along c). The plasmon is given for light polarised along c, where the crystal conducts best. That polarisation's ε₁ first rises through zero at 0.42 eV, but with an ε₂ of 12 that is too damped to count as a plasmon. The lowest zero that is sharp, or has little loss, is the plasmon at 14.79 eV.", "Up to 8 eV, the mean ε₂ of the transitions between bands has a local peak of 39 at 2.0 eV. For light polarised along c, the ε₂ of the transitions between bands is already over 1 at 0.3 eV, the lowest energy that is looked at, so no onset is given. A clear window, in which it stays under 1 just above the plasmon, is looked for only where the plasmon lies under 5 eV.", "At 633 nm, depending on the polarisation, it reflects 58% across c and 63% along c, a contrast of 6 points by the unrounded values.", "The absorption of a small sphere of it in water has no strong, clear peak between 0.5 and 5 eV, but rises to 58 μm² per μm³ by 5 eV. The sphere's plasmon needs ε₁ near −3.5 and a small ε₂.", "From 2.33 eV to 2.55 eV, ε₁ is negative for one polarisation and positive for another, and that is the widest of several such stretches. But to count as hyperbolic it has to be larger in size than ε₂ in both, and no such range is 0.05 eV wide. Within that stretch it comes nearest at 2.45 eV, where ε is 5.5 + 39i across c and −5.2 + 35i along c."]}, "run_times": {"this_property": ["r²SCAN single point with independent-particle optics (11 atoms, 396 k-points, 137 bands, k·p interpolation between the k-points): 1.9 min on 4 vCPUs (AMD EPYC)."]}}